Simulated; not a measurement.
{"formula": "BiB2O4F", "space_group": "P3_2", "property": "point defect", "of": {"defect": "Sn on Bi's site"}, "method": {"name": "HSE06 supercell at one k-point, with the atoms held where r²SCAN left them after a search in PBEsol, and corrected for its size", "program": "VASP 6.6.1, with our DFT code for the band gap and the permittivities, and pydefect 0.10.1 for the correction", "known_error": "Twenty donors' levels were 0.13 eV from measured ones on average, but the eight deeper than 0.1 eV were 0.3 off and the worst 1.2."}, "notes": ["Charges from +1 to −1 were calculated, in a supercell of 72 atoms whose images lie 9.3 Å apart. There, at one mean-value k-point, away from Γ, VASP relaxed ten defect structures with PBEsol, and then, with r²SCAN, the best at each charge that the defect held. A relaxation stops, often at its first step in the second functional, once it is predicted to gain under 4 meV more in the first or 8 meV in the second, and that gain is counted. One that runs out of steps may have up to 50 meV left. The size correction (after Kumagai and Oba) uses a static permittivity of 12.3 to 14.9 by axis.", "Only the nearest neighbours are listed, so longer bonds may be left out.", "In such a compound of Bi, HSE06's gap may be too wide as well as too narrow, and the levels' depths err with it.", "The remaining notes are on the crystal's structure and ground state.", "With spin–orbit coupling a gap in r²SCAN is usually too narrow, so it needn't be nearer the real one than the gap without."], "caution": "Some of these results are doubtful; see the notes after them.", "values": {"host_band_gap_eV": 5.95, "stable_charges": [1, -1], "transition_levels": [{"charges": "+1/-1", "above_valence_band_eV": 2.76, "below_conduction_band_eV": 3.19}]}, "structure": {"cell": {"a": 6.722, "c": 6.47}, "sites": [["Bi", "3a", 0.0393, 0.4331, 0], ["B", "3a", 0.017, 0.3965, 0.4506], ["B", "3a", 0.0237, 0.9035, 0.0018], ["O", "3a", 0.0375, 0.0946, 0.886], ["O", "3a", 0.149, 0.5914, 0.3149], ["O", "3a", 0.1529, 0.3528, 0.6007], ["O", "3a", 0.3108, 0.1089, 0.6404], ["F", "3a", 0.5763, 0.1445, 0.9025]], "relaxed_in": "r²SCAN", "starting_structure": "a measured one from the Crystallography Open Database"}, "ground_state": {"method": "r²SCAN", "program": "our DFT code", "energy_above_hull_meV_per_atom": 0, "magnetic_order": "none"}, "notes_on_the_results": {"notes": ["VASP then ran HSE06 on three of the defect's structures and on the perfect cell, with the atoms held. Those are the states that were stable in r²SCAN or might become so, and the hybrid hasn't tested any other charge. The valence-band top is the perfect cell's highest level, moved by r²SCAN's step from its k-point to the true top, and the gap of 6.0 eV is HSE06's by our DFT code. These values leave out spin–orbit coupling, which narrows the ground state's gap by 0.91 eV.", "As the Fermi level rises through the gap, the defect's charge goes from +1 to −1. (+1/−1) lies 2.76 eV above the valence-band top and 3.19 eV below the conduction-band bottom. It takes more than one electron at once (negative U), and there the charge 0 lies 0.21 eV higher.", "Counting from the valence-band top, the study from r²SCAN's energies, in the same gap, has (+1/−1) at 2.81 eV.", "At a charge of −1, it has 5 O at 2.23 to 2.55 Å, where Bi had 5 O at 2.19 to 2.47 Å. At a charge of +1, it has 1 F at 1.94 Å and 5 O at 2.00 to 2.41 Å, where Bi had 5 O at 2.19 to 2.47 Å, and lies 0.4 Å off the site, and one F atom has moved 1.1 Å towards the defect's site.", "At a charge of +1, HSE06 leaves a force of 0.7 eV/Å, net of any in the perfect cell, on an atom, so that state might gain up to some tenths of an eV by relaxing.", "The remaining notes are on the crystal's structure and ground state.", "Without spin–orbit coupling, a wide gap in r²SCAN of an oxide of Bi is typically within about 10% of the measured edge of absorption."]}, "run_times": {"this_property": ["Our DFT code, r²SCAN single point (24 atoms, 4×4×4 k-mesh): 18 s on 4 vCPUs (AMD EPYC).", "Our DFT code, HSE06 single point with band energies (24 atoms, 3×3×3 k-mesh, bands at 4 k-points): 93 s on 16 vCPUs (AMD EPYC).", "Our DFT code, r²SCAN single point with band energies (24 atoms, 96 k-points, bands at 4 k-points): 23 s on 4 vCPUs (AMD EPYC).", "Our DFT code, r²SCAN DFPT Γ-point phonons, permittivity and Born charges with their ground state (24 atoms, 4×4×4 k-mesh, further k-points of its own for the field's response): 48 s on 16 vCPUs (AMD EPYC).", "pydefect, finite-size charge corrections, 11 runs: 2 to 3 s each on 4 vCPUs (AMD EPYC), summing to 29 s.", "Its runs, timed or not, include those on the perfect crystal, and the semilocal search for the defect's structures."]}}